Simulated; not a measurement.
{"formula": "Ti8Mo2Rh", "space_group": "C2/m", "property": "optical response and colour of a metal", "method": {"name": "r²SCAN", "program": "dft", "known_error": "In our tests on 21 metals, its reflectance near 633 nm missed the measured one by 4 percentage points in the median, but by 19 to 28 in copper, TiN and AuAl₂, and in an earlier test by 38 in VN."}, "notes": ["The spectrum is that of independent particles, without local fields or spin–orbit coupling. The free electrons' damping isn't calculated, but taken as 0.1 eV. The transitions between bands are smeared by 0.1 eV, and their lifetimes, which would smooth peaks and dips, are left out.", "A reflectance is a flat surface's at normal incidence, and the colour is that of its mirror reflection in daylight. They and ε are means over polarisations. The film is free-standing and has that mean ε, and the sunlight is AM1.5G. The sphere is far smaller than the wavelength, and a value for a range is a mean over photon energy.", "The lowest plasmon is taken as the first energy at which ε₁ rises through zero with an ε₂ under 2, or under 5 if that zero is sharp. The strongest peak of energy loss can lie far higher. Over 8 eV ε₁ often grazes zero, so the plasmon can be many eV wide, and another zero could have counted. Its energy hasn't been tested against measurement."], "values": {"unscreened_plasma_energy_of_free_electrons_eV": 3.05, "least_unscreened_plasma_energy_over_polarisations_eV": 2.8, "polarisation_of_plasmon_and_onset": "in the direction in which the crystal conducts best", "lowest_plasmon_eV": 9.62, "interband_onset_eV": null, "reflectance_percent": {"450 nm": 54, "550 nm": 55, "633 nm": 59, "650 nm": 59}, "permittivity_at_633_nm": {"ε1": -1.8, "ε2": 25}, "interband_ε2": {"0.5 eV": 92, "0.75 eV": 55, "1 eV": 43, "1.25 eV": 39, "1.5 eV": 34, "2 eV": 24, "3 eV": 18, "5 eV": 9.9}, "plasmonic_quality_−ε1/ε2_at_633_nm": 0.07, "colour_CIELAB": {"L*": 79, "a*": 2, "b*": 2, "C*": 3}, "sunlight_absorbed_by_an_opaque_piece_percent": 39, "daylight_through_a_10_nm_film_percent": 20, "width_of_hyperbolic_range_eV": 0.0, "absorption_of_a_small_sphere_in_water_um2_per_um3": {"400 to 700 nm": 12, "700 to 1350 nm": 4.0}, "mean_interband_ε2_from_800_to_2500_nm": 49}, "structure": {"cell": {"a": 14.913, "b": 4.569, "c": 5.222, "beta": 91.89}, "sites": [["Ti", "4i", 0.0862, 0, 0.4312], ["Ti", "4i", 0.1793, 0, 0.9288], ["Ti", "4i", 0.3576, 0, 0.7689], ["Ti", "4i", 0.4533, 0, 0.2663], ["Mo", "4i", 0.2703, 0, 0.3511], ["Rh", "2a", 0, 0, 0]], "relaxed_in": "r²SCAN", "starting_structure": "a calculated one from the Alexandria database"}, "ground_state": {"method": "r²SCAN", "program": "dft", "energy_above_hull_meV_per_atom": 31, "magnetic_order": "none"}, "notes_on_the_results": {"notes": ["The free electrons' plasma energy is 3.05 eV (3.2 along b, 3.1 at 4° from a and 2.8 nearly perpendicular to the ab plane). The plasmon is given for light polarised in the direction in which the crystal conducts best. That polarisation's ε₁ first rises through zero at 2.24 eV, but with an ε₂ of 19 that is too damped to count as a plasmon. The lowest zero that is sharp, or has little loss, is the plasmon at 9.62 eV.", "For light polarised in the direction in which the crystal conducts best, the ε₂ of the transitions between bands is already over 1 at 0.3 eV, the lowest energy that is looked at, so no onset is given. A clear window, in which it stays under 1 just above the plasmon, is looked for only where the plasmon lies under 5 eV.", "At 633 nm, depending on the polarisation, the reflectance runs from 58 to 60%, a contrast of 3 points by the unrounded values.", "The absorption of a small sphere of it in water has no strong, clear peak between 0.5 and 5 eV, but rises to 45 μm² per μm³ by 5 eV. The sphere's plasmon needs ε₁ near −3.5 and a small ε₂.", "From 0.63 eV to 1.95 eV, ε₁ is negative for one polarisation and positive for another, and that is the widest of several such stretches. But to count as hyperbolic it has to be larger in size than ε₂ in both, and no such range is 0.05 eV wide. Within that stretch it comes nearest at 0.96 eV, where ε is −16 + 42i along b and 12 + 51i at 25° from c."]}, "run_times": {"this_property": ["r²SCAN single point with independent-particle optics (11 atoms, 405 k-points, 181 bands, k·p interpolation between the k-points): 56 s on 16 vCPUs (AMD EPYC)."]}}